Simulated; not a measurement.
{"formula": "C8H24MnN2Se10Sn4", "space_group": "I-4", "property": "surface energy and band edges", "of": {"face": "(0 0 1)", "terminations": ["Se (out of C2Se), with 2 Se at 0.25 Å and Sn2H4 at 1.53 Å beneath it as cut", "4 H, with 2 C (out of C2Se) at 0.62 Å and 2 H at 1.26 Å beneath it as cut"]}, "method": {"name": "r²SCAN+rVV10 on a slab", "program": "dft"}, "notes": ["The cut isn't flat, but goes round some atoms.", "The cut breaks 2.1 Mn–Se (2.53 Å) bonds per nm², for the two new faces together.", "The slab's two sides differ, so its energy and stress are their means, and any pair of numbers is in the order of the terminations.", "The slab is bare and stoichiometric. A learned potential (PET-OMat) chose its cut.", "The values leave out spin–orbit coupling.", "The remaining notes are on the crystal's structure and ground state.", "Without a U, the gap in r²SCAN+rVV10 of a compound with moments on an open d shell can be several times too narrow.", "r²SCAN+rVV10 can choose the wrong magnetic order, or give one to a crystal that really has none."], "caution": "Some of these results are doubtful; see the notes after them.", "values": {"mean_surface_energy_J_per_m2": null, "ionisation_energy_eV": null, "electron_affinity_eV": null}, "structure": {"cell": {"a": 9.835, "c": 15.335}, "sites": [["N", "2a", 0, 0, 0], ["N", "2c", 0, 0.5, 0.25], ["H", "8g", 0.0284, 0.149, 0.0961], ["H", "8g", 0.0512, 0.3611, 0.1517], ["H", "8g", 0.0585, 0.7046, 0.2355], ["H", "8g", 0.0699, 0.1353, 0.9028], ["H", "8g", 0.0908, 0.3752, 0.3453], ["H", "8g", 0.095, 0.8087, 0.0143], ["Mn", "2b", 0, 0, 0.5], ["Sn", "8g", 0.0829, 0.3117, 0.6567], ["C", "8g", 0.0361, 0.6182, 0.1934], ["C", "8g", 0.0549, 0.8887, 0.0562], ["Se", "4f", 0, 0.5, 0.5547], ["Se", "8g", 0.1101, 0.7832, 0.7485], ["Se", "8g", 0.1293, 0.8069, 0.4292]], "relaxed_in": "r²SCAN+rVV10", "starting_structure": "a measured one from the Crystallography Open Database", "slab": {"atoms": 294, "thickness_A": 23.0, "surface_cell": {"a": 13.91, "b": 13.91, "gamma": 90.0}}}, "ground_state": {"method": "r²SCAN+rVV10", "program": "dft", "energy_above_hull_meV_per_atom": 66, "magnetic_order": "antiferromagnetic"}, "notes_on_the_results": {"notes": ["As cut, the slab seems to have an electric field inside, from a polar cut or from charge that passes between its sides, and it wasn't relaxed. Another termination of this face needn't have one. Such a field tilts a slab's levels, and makes its energy depend on its thickness. So its figures are unreliable, and none is given as a value.", "The remaining notes are on the crystal's structure and ground state.", "The spins lie 9.8 Å or more apart and hardly couple, so they would be paramagnetic at all but the lowest temperatures."], "on_the_method": {"known_error": "None applies, since it gives no value."}}, "run_times": {"this_property": ["The learned potential PET-OMat, first guess at the structure, which DFT may not use (98 atoms): 27 s on 4 vCPUs (Intel Xeon).", "The learned potential PET-OMat, screening and relaxations of candidate slabs, 7 runs: from 9 s (at most 96 atoms) to 20 min (at most 200 atoms, 1 face) on 16 vCPUs, summing to 66 min.", "r²SCAN+rVV10 single point, 18 runs (spin-polarised): from 23 s (98 atoms, 2×2×2 k-mesh) to 8.9 min (98 atoms, 168 k-points) on 16 vCPUs, summing to 77 min.", "r²SCAN+rVV10 single point, 5 runs (spin-polarised, cell with vacuum): from 8.5 min to 26 min (both of those: 294 atoms, 16 k-points) on 32 vCPUs, summing to 77 min.", "r²SCAN+rVV10 relaxation in a fixed cell, 4 runs (spin-polarised, cell with vacuum): from 2.5 min (98 atoms, 4 k-points, 6 steps) to 10 min (196 atoms, 4 k-points, 13 steps) on 16 vCPUs (AMD EPYC), summing to 29 min.", "r²SCAN+rVV10 relaxation in a fixed cell (294 atoms, 9 k-points, spin-polarised, cell with vacuum, 17 steps): 22 min on 32 vCPUs (AMD EPYC).", "r²SCAN+rVV10 single point with band energies, 2 runs (spin-polarised): 29 s (98 atoms, 8 k-points, bands at 1 k-point) and 16 min (196 atoms, 9 k-points, bands at 14 k-points, cell with vacuum) on 16 vCPUs.", "r²SCAN+rVV10 single point with band energies (294 atoms, 16 k-points, bands at 14 k-points, spin-polarised, cell with vacuum): 23 min on 32 vCPUs (Intel Xeon).", "HSE06 single point (98 atoms, 4 k-points, spin-polarised): 56 s on 32 vCPUs (AMD EPYC).", "HSE06 single point, out of memory (196 atoms, 4 k-points, spin-polarised, cell with vacuum): 30 s on 16 vCPUs (AMD EPYC).", "Together these used 116 vCPU-hours.", "These runs were for 6 cuts of its faces together."]}}